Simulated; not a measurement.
{"formula": "WFeNi2", "space_group": "I-4m2", "property": "Bader charges", "method": {"name": "r²SCAN, with Bader's analysis of the density", "program": "our DFT code", "known_error": "In our tests on over 100 crystals, our DFT code's and VASP's mean charges of an element differed by 0.01 e in the median, and by about 0.3 e at most, in perchlorates, where our DFT code's match a calculation with all the electrons."}, "notes": ["A Bader charge is not an oxidation state: in a salt it's usually smaller, and in an alloy it also counts how the atoms share the space.", "Our own script averages the atoms' charges, and gives any maximum of the density on a bond between two like atoms of a non-metal or metalloid to those atoms.", "Electrons between the atoms, as in an electride, count as an atom's unless the density has a maximum there.", "The values leave out spin–orbit coupling.", "The remaining notes are on the crystal's structure and ground state.", "r²SCAN puts the magnetic metals Cr, Fe and Co too low in energy beside many of their compounds, so one that has been made can seem unstable, most of all where that element is among its competing phases.", "r²SCAN can give a metal moments that are too large, or that the real one lacks, and can choose the wrong order."], "values": {"mean_charges_e": {"W": 0.62, "Fe": 0.06, "Ni": -0.34}, "mean_basin_volumes_Å3": {"W": 14.1, "Fe": 10.8, "Ni": 11.2}}, "structure": {"cell": {"a": 3.643, "c": 7.146}, "sites": [["W", "2a", 0, 0, 0], ["Fe", "2c", 0, 0.5, 0.25], ["Ni", "2b", 0, 0, 0.5], ["Ni", "2d", 0, 0.5, 0.75]], "relaxed_in": "r²SCAN", "starting_structure": "a calculated one from the Alexandria database"}, "ground_state": {"method": "r²SCAN", "program": "our DFT code", "energy_above_hull_meV_per_atom": 188, "magnetic_order": "ferromagnetic"}, "run_times": {"this_property": ["Our DFT code, r²SCAN single point with Bader charges (4 atoms, 4,800 k-points, spin-polarised): 3.2 min on 4 vCPUs (Intel Xeon)."]}}